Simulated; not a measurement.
{"formula": "Sr3NiP2", "space_group": "Pnma", "property": "orbital make-up of the electronic states", "method": {"name": "r²SCAN+rVV10, with Löwdin's projections of the states", "program": "our DFT code", "known_error": "In our tests on 61 crystals, our DFT code and VASP agreed within 0.05 eV on a centre and 1 point on a share nine times in ten, but another choice of orbitals often changes a share by 10 to 60% of itself, and typically moves a centre by 0.1 eV, or by 0.3 for an early metal's d and 0.7 for a metal's p."}, "notes": ["Our DFT code projects the states on free atoms' orbitals, made orthogonal by Löwdin's method, and our own script averages over energy, so counts and shares are approximate.", "A shell's centre is the mean energy of the middle 80% of its filled states, over all its element's atoms, and its marks are the means around their 10% and 90% points. Its count includes its share of the bonds, so a formally empty shell has one too.", "Energies are from the valence-band top, and states are counted down to −12 eV, or −17 for P 3p. A shell may have gaps between its marks, so its centre is a mean and needn't be a level. Weight in a distant band can pull a mark far out, and the centre too.", "The shares of the highest filled and the lowest empty state are means over any states that are degenerate with them. Those within 0.3 eV can differ, since a flatter band nearby can outweigh that state.", "The rest of the states lies in shells that aren't named, such as most elements' outer s, or in no orbital, as between the atoms. Most metals' empty p shells aren't projected on, so their neighbours' counts and shares take in part of that weight.", "The empty d shell of Sr is projected on for the shares, and not for the counts.", "The d shell of Sr is wide enough to take in part of the neighbours' states, so its weight in the filled states can be too high."], "caution": "The crystal's structure or ground state is in some doubt; see the notes after the results.", "structure": {"cell": {"a": 11.722, "b": 4.246, "c": 11.942}, "sites": [["Sr", "4c", 0.061, 0.25, 0.1228], ["Sr", "4c", 0.2071, 0.25, 0.8039], ["Sr", "4c", 0.3809, 0.25, 0.0538], ["Ni", "4c", 0.1258, 0.25, 0.3613], ["P", "4c", 0.2983, 0.25, 0.4817], ["P", "4c", 0.4634, 0.25, 0.8166]], "relaxed_in": "r²SCAN+rVV10", "starting_structure": "a calculated one from the Alexandria database"}, "values": {"filled_shells": {"Ni 3d": {"electrons_per_atom": 9.1, "centre_eV": -1.42, "lower_mark_eV": -2.8, "upper_mark_eV": -0.6}, "P 3p": {"electrons_per_atom": 4.7, "centre_eV": -2.72, "lower_mark_eV": -4.0, "upper_mark_eV": -1.0}}, "shares_within_0.3_eV_of_the_valence_band_top_percent": {"Ni 3d": 53, "P 3p": 24, "Sr 4d": 18, "the rest": 5}, "shares_within_0.3_eV_of_the_conduction_band_bottom_percent": {"Sr 4d": 61, "Ni 3d": 8, "P 3p": 7, "the rest": 24}, "shares_of_the_highest_filled_state_percent": {"Ni 3d": 49, "P 3p": 30, "Sr 4d": 19, "the rest": 3}, "shares_of_the_lowest_empty_state_percent": {"Sr 4d": 66, "Ni 3d": 8, "P 3p": 4, "the rest": 22}}, "ground_state": {"method": "r²SCAN+rVV10", "program": "our DFT code", "energy_above_hull_meV_per_atom": 81, "magnetic_order": "none"}, "notes_on_the_results": {"notes": ["The remaining notes are on the crystal's structure and ground state.", "In r²SCAN+rVV10, a gap as narrow as this crystal's is often half the real one, or less."]}, "run_times": {"this_property": ["Our DFT code, r²SCAN+rVV10 single point with density of states, 2 runs (24 atoms, 81 k-points, 325-point k-mesh for the density of states): 1.7 to 1.8 min each on 16 vCPUs (Intel Xeon).", "Of these, the runs added for the analysis of the shells (methods run: r²SCAN+rVV10) used 27 vCPU-minutes.", "Of these, the runs added for the analysis of the band edges (methods run: r²SCAN+rVV10) used 29 vCPU-minutes.", "A calculation may also rest on runs that weren't added for it."]}}